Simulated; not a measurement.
{"formula": "BiSeAt", "space_group": "P3m1", "property": "effective masses", "method": {"name": "r²SCAN+rVV10 without spin–orbit coupling or phonons, as the bare bands' conductivity masses, averaged over each edge's carriers at 300 K", "program": "The DFT code and BoltzTraP2 26.3.1", "known_error": "In our tests on two lead chalcogenides, of whose gaps spin–orbit coupling takes much, masses without it were about four times the measured ones or more."}, "notes": ["A carrier's mass is the harmonic mean over directions.", "The distance to the next band is the least at one k-point, among the states within 0.1 eV of the edge.", "Coordinates of k are in the reciprocal axes of the conventional cell.", "The remaining notes are on the crystal's structure and ground state.", "Nearly all the compounds of At from which the hull is built are copies of like elements' compounds, so a missing competing phase is likelier than usual.", "Spin–orbit coupling, left out unless a result names it, is strong in At. In our r²SCAN tests it raised four astatides' formation energies by 0.2 eV per At atom, lowered KAtF₄'s by as much, and narrowed the astatides' gaps by up to 0.9 eV.", "The ground state's two gaps alone don't show whether spin–orbit coupling has inverted the bands.", "Without spin–orbit coupling, the gap in r²SCAN+rVV10 of a compound of Pb, Bi or Po can be far wider than the real one, as it is in PbTe and Bi₂Te₃.", "With spin–orbit coupling a gap in r²SCAN+rVV10 is usually too narrow, unless the bands are inverted, so it needn't be nearer the real one than the gap without."], "caution": "Some of these results are doubtful; see the notes after them.", "structure": {"cell": {"a": 4.251, "c": 6.806}, "sites": [["Bi", "1a", 0, 0, 0], ["Se", "1b", "1/3", "2/3", 0.2174], ["At", "1c", "2/3", "1/3", 0.6736]], "relaxed_in": "r²SCAN+rVV10", "starting_structure": "a guess, made by putting other elements into another crystal's structure, with its cell estimated from like compounds, by learned potentials and a fit to DFT's volumes"}, "values": {"electron_mass_mₑ": 0.55, "electron_masses_by_direction_mₑ": {"in the ab plane": 0.46, "along c": 0.91}, "electron_density_of_states_mass_mₑ": 0.55, "effective_density_of_conduction_states_at_300_K_per_cm3": 1e+19, "conduction_bottom_at": "A", "distance_to_the_next_conduction_band_eV": 0.78, "hole_mass_mₑ": 0.73, "hole_masses_by_direction_mₑ": {"in the ab plane": 0.63, "along c": 1.1}, "hole_density_of_states_mass_mₑ": 3.8, "effective_density_of_valence_states_at_300_K_per_cm3": 1.8e+20, "valence_top_at": "near k = (0.16, 0, 0.25)", "distance_to_the_next_valence_band_eV": 0.26}, "ground_state": {"method": "r²SCAN+rVV10", "program": "dft", "energy_above_hull_meV_per_atom": 0, "magnetic_order": "none"}, "notes_on_the_results": {"notes": ["Spin–orbit coupling, which is left out, takes much of HSE06's gap, so the real masses may be far from these, and even several times lighter.", "Spin–orbit coupling may invert these bands, which would make these masses false."]}, "run_times": {"this_property": ["r²SCAN+rVV10 single point with band energies, 7 runs (3 atoms, 108 k-points): from 15 s (bands at 1 k-point) to 55 s (bands at 320 k-points) on 4 vCPUs (Intel Xeon), summing to 4.4 min.", "BoltzTraP2, band interpolation and Boltzmann transport (3 atoms, 4 bands, 625 irreducible k-points): 46 s on 4 vCPUs (AMD EPYC).", "Together these used 21 vCPU-minutes."]}}